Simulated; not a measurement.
{"material": "Fm-3m CaF₂(111) on Fm-3m Ag(111)", "what": "A dielectric film's permittivity, and the inverse capacitance of its ideal interface, calculated in r²SCAN+rVV10", "check_against_measurements": "The interface capacitance from this method failed its check against measurements, so it is only an ideal, abrupt interface's and shouldn't be taken for a real device's. On six measured capacitors it did worse than guessing, being about 60 m²/F too low for two of amorphous Al₂O₃, for which sapphire stood in, and from 7 too low to 9 too high for the others. The permittivities were far better than guessing, but also missed the bars that were set beforehand: the static one through a few crystals with soft modes, and the electronic one narrowly.", "cell": {"method": "Both lattices are from r²SCAN+rVV10 in VASP, and the electrode is strained to fit the film. This is the pair's smallest fit, whose faces needn't be those that would grow. The learned potential PET-MAD, with D3's dispersion, relaxed 32 placings and chose the endings and how the two lie. r²SCAN+rVV10 in our DFT code then relaxed the stack to 0.01 eV/Å, within any symmetry that it nearly had, and with the electrode's last 3 Å held where that potential left it. The DFT runs have no spin. It wasn't searched for unstable modes, and nothing tests whether the two would react.", "film": {"bulk_lattice_lengths_A": [5.427, 5.427, 5.427], "atoms": 84, "thickness_between_outer_atoms_A": 20.3, "plane_at_the_interface_before_relaxing": "4 F"}, "electrode": {"bulk_lattice_lengths_A": [4.083, 4.083, 4.083], "atoms": 35, "thickness_between_outer_atoms_A": 9.4, "plane_at_the_interface_before_relaxing": "7 Ag", "strain_in_the_plane": "+0.5% and +0.5%"}, "shortest_distance_across": "2.69 Å, from the electrode's Ag to the film's F"}, "definitions": "The permittivity is along the film's normal. For a film of thickness t, 1/C per area is t/(ε ε₀) plus this one interface's inverse capacitance, and a capacitor's other interface adds its own. t counts from where the film would begin if all its atoms had the density of its middle, and each Å by which that plane is moved into the film adds 11.29/ε m²/F. A negative value only means that the film acts thinner than t. The added oxide thickness is the same quantity in Å of SiO₂. The electrode's imperfect screening is included. A small part of that, the Fermi level's rise within its bands, was worked out from its levels outside the program. Here t counts from 1.81 Å above the electrode's highest atom. Our DFT code's own output counts t from the input's dielectric_boundary, midway between the two sides, and lacks that small part, so it prints another value.", "with_relaxed_ions": {"method": "r²SCAN+rVV10, on 4×4 k-points with 0.15 eV of Gaussian smearing. A charged sheet over the film draws in 3×10¹² electrons per cm², and the values come from a straight line through the potential's change in the film. The ions relax in its field, at 0 K, with the film free along its normal and in shear but clamped in its plane. In a first attempt the gate moved an atom by 0.12 Å, so the stack was relaxed more tightly beforehand. That moved atoms up to 0.13 Å from the structure below, and for these values t counts from 1.81 Å above the highest atom under the film.", "program": "Our DFT code (PAW, 500 eV)", "known_error": "The permittivity was a median of 4% from measurements at room temperature, on 39 crystals, but four of the five measured above 30 came out 18 to 110% too high. The inverse capacitance failed its check, and in trials on about 40 stacks a thicker film, a tighter relaxation or an electrode's finer k-mesh moved it by up to 0.8 m²/F, but for one that then fell into another structure.", "warnings": ["Some of these results are doubtful; see the notes after them."], "errors_from_the_lines_bend_and_any_leak_alone": {"permittivity": 0.005, "inverse_capacitance_m2_per_F": 0.01}, "static_permittivity": 6.89, "inverse_interface_capacitance_m2_per_F": 1.4, "added_oxide_thickness_A": 0.5, "notes_on_the_results": {"warnings": ["The structure below isn't a minimum, as a tighter relaxation moved atoms by up to 0.13 Å. The frozen values are from before that and the relaxed ones from after, so they differ by more than the ions' response."]}}, "with_frozen_ions": {"method": "r²SCAN+rVV10, on 4×4 k-points with 0.15 eV of Gaussian smearing. A charged sheet over the film draws in 3×10¹² electrons per cm², and the values come from a straight line through the potential's change in the film. The ions are frozen.", "program": "Our DFT code (PAW, 500 eV)", "known_error": "The permittivity was 5% too high on average, against 36 measured crystals. This inverse capacitance wasn't compared with measurements. A k-mesh twice as fine moved it by up to 0.3 m²/F on ten electrodes. VASP repeated it within 0.5 on five of the six stacks that had a value in both codes.", "warnings": ["Some of these results are doubtful; see the notes after them."], "errors_from_the_lines_bend_and_any_leak_alone": {"permittivity": 0.0004, "inverse_capacitance_m2_per_F": 0.01}, "electronic_permittivity": 2.21, "inverse_interface_capacitance_m2_per_F": 3.8, "added_oxide_thickness_A": 1.3, "notes_on_the_results": {"warnings": ["The structure below isn't a minimum, as a tighter relaxation moved atoms by up to 0.13 Å. The frozen values are from before that and the relaxed ones from after, so they differ by more than the ions' response."]}}, "bulk_crystal": {"method": "The dielectric response of the film's bulk crystal in r²SCAN+rVV10, along the film's normal, at 0 K and in a fixed cell", "program": "our DFT code", "known_error": "Against measurements, the electronic value was 5% too high on average (41 crystals). The static one was a median of 5% off (43), but up to 60% too high where a mode is soft, and over three times too high in rutile.", "pressure_at_this_lattice_GPa": -0.5, "static_permittivity": 7.05, "electronic_permittivity": 2.2}, "structure": {"about": "As relaxed above. The first 84 atoms are the film's.", "cell_in_the_plane_A": [[7.675, 0.0], [-3.837, 6.647]], "symbols": "F Ca F F Ca F F Ca F F Ca F F Ca F F Ca F F Ca F F Ca F F Ca F F Ca F F Ca F F Ca F F Ca F F Ca F F Ca F F Ca F F Ca F F Ca F F Ca F F Ca F F Ca F F Ca F F Ca F F Ca F F Ca F F Ca F F Ca F F Ca F Ag Ag Ag Ag Ag Ag Ag Ag Ag Ag Ag Ag Ag Ag Ag Ag Ag Ag Ag Ag Ag Ag Ag Ag Ag Ag Ag Ag Ag Ag Ag Ag Ag Ag Ag", "positions_A": "0.03 2.14 38.28; -3.80 6.57 37.48; 1.95 1.03 36.70; -3.80 6.57 35.16; 1.95 1.03 34.37; 0.03 2.14 33.59; 1.95 1.03 32.02; 0.03 2.14 31.25; 0.03 -0.08 30.47; 0.03 2.14 28.90; 0.03 -0.08 28.12; 1.95 1.03 27.35; 0.03 -0.08 25.78; 1.95 1.03 25.00; 0.03 2.14 24.22; 1.95 1.03 22.66; 0.03 2.14 21.88; 3.87 6.56 21.10; 0.03 2.14 19.56; 3.87 6.57 18.77; 1.94 1.04 17.99; -1.89 5.46 38.28; -1.89 3.24 37.48; 0.03 4.35 36.70; -1.89 3.24 35.16; 0.03 4.35 34.37; -1.89 5.46 33.59; 0.03 4.35 32.02; -1.89 5.46 31.25; -1.89 3.24 30.47; -1.89 5.46 28.90; -1.89 3.24 28.12; 0.03 4.35 27.35; -1.89 3.24 25.78; 0.03 4.35 25.00; -1.89 5.46 24.22; 0.03 4.35 22.66; -1.89 5.46 21.88; 5.79 3.25 21.09; -1.88 5.47 19.55; 5.79 3.24 18.77; 0.02 4.34 17.99; 3.87 2.14 38.28; 0.03 6.57 37.48; 5.79 1.03 36.70; 0.03 6.57 35.16; 5.79 1.03 34.37; 3.87 2.14 33.59; 5.79 1.03 32.02; 3.87 2.14 31.25; 3.87 -0.08 30.47; 3.87 2.14 28.90; 3.87 -0.08 28.12; 5.79 1.03 27.35; 3.87 -0.08 25.78; 5.79 1.03 25.00; 3.87 2.14 24.22; 5.79 1.03 22.66; 3.87 2.14 21.88; 3.87 -0.08 21.10; 3.87 2.13 19.55; 0.03 6.57 18.76; 5.80 1.03 17.99; 1.95 5.46 38.28; 1.95 3.24 37.48; 3.87 4.35 36.70; 1.95 3.24 35.16; 3.87 4.35 34.37; 1.95 5.46 33.59; 3.87 4.35 32.02; 1.95 5.46 31.25; 1.95 3.24 30.47; 1.95 5.46 28.90; 1.95 3.24 28.12; 3.87 4.35 27.35; 1.95 3.24 25.78; 3.87 4.35 25.00; 1.95 5.46 24.22; 3.87 4.35 22.66; 1.95 5.46 21.88; 1.95 3.24 21.09; 1.94 5.46 19.55; 1.95 3.25 18.77; 3.87 4.35 18.01; -2.29 3.98 6.00; -2.84 5.57 8.35; 3.74 4.30 10.70; -2.28 3.98 13.03; -2.84 5.56 15.35; 2.64 3.04 6.00; 2.10 4.62 8.35; 1.00 3.34 10.69; 2.64 3.03 13.03; 2.10 4.62 15.34; 4.83 1.14 6.00; 4.29 2.72 8.35; 3.19 1.45 10.68; 4.84 1.14 13.01; 4.29 2.72 15.35; -0.10 2.09 6.00; -0.65 3.67 8.35; 5.94 2.40 10.69; -0.09 2.08 13.05; -0.63 3.68 15.37; 2.09 0.19 6.00; 1.55 1.77 8.35; 0.45 0.51 10.69; 2.09 0.19 13.01; 1.55 1.75 15.38; 0.45 4.93 6.00; -0.10 6.52 8.35; -1.20 5.25 10.68; 0.46 4.93 13.00; -0.10 6.52 15.29; 3.19 5.88 6.00; 6.48 0.82 8.35; 1.55 6.20 10.68; 3.19 5.89 13.03; 6.47 0.82 15.39"}, "run_times": ["structure search with the learned potential PET-MAD and D3 (119 atoms): 166 s on 16 vCPUs (AMD EPYC).", "r²SCAN+rVV10 relaxation of the stack in our DFT code (119 atoms): 400 s on 16 vCPUs (AMD EPYC).", "r²SCAN+rVV10 gating of the stack with frozen ions in our DFT code (119 atoms): 945 s on 16 vCPUs (AMD EPYC).", "r²SCAN+rVV10 gating of the stack with relaxed ions in our DFT code, 2 runs (119 atoms): 1,996 to 5,344 s each on 32 vCPUs (AMD EPYC).", "r²SCAN+rVV10 dielectric response of the bulk crystal in our DFT code (3 atoms): 15 s on 16 vCPUs (AMD EPYC)."]}